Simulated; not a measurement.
{"fragment": "TaNF4", "formula": "TaNF4", "face": "ε-TaN(10-11)", "about": "Part of a network of reactions for the thermal atomic layer deposition of TaN on itself. The slab was cut from the crystal at rev-vdW-DF2's lattice (a = 5.210, c = 2.913 Å), and is 9.2 Å thick, with its lowest 58% of atoms held and N outermost. In rev-vdW-DF2 it had the lowest surface energy of 12 endings with the film's own formula, of 4 low-index faces that aren't polar, each in its smallest cell. In rev-vdW-DF2's tests of this slab with Cl, CO and an adatom, a finer k-mesh than the energies' moved an energy of adsorption by up to 0.02 eV (0.7%), a wider cell (where the site was the same) by 0.006 eV (0.3%), and more held layers by 0.03 eV (1.1%), where the percentages are of those energies' mean size. Vibrations are taken on a rigid slab, so by the reduced mass the stretch of a bond to one of its N, other than H's, can be a quarter or more too low. The film is taken to be this form of the crystal, though it may grow in another, or be amorphous.", "method": "Plane-wave PAW DFT. rev-vdW-DF2 made the structures and vibrations, from starts that learned potentials proposed, and r²SCAN+rVV10, optB88-vdW and RPBE are single points on those structures. optB88-vdW is close kin to rev-vdW-DF2, so their agreement shows little, and RPBE has no dispersion, so it binds large fragments too weakly. A star marks what is adsorbed. Each fragment is alone in its cell on a clean face, where a film that grows is crowded and rough. Energies are electronic, with no zero-point energy unless they say so. The slab is Ta48N48, with its lowest 56 atoms held, in a cell of 1.12 nm² by 25 Å, with a dipole correction. Its k-mesh is 2×2 shifted for structures and 3×3 shifted for energies, which are extrapolated from a Gaussian smearing of 0.2 eV. Each energy had a search for lower electronic states. rev-vdW-DF2's also tested for a magnet, and the other methods have spin only where it found one. Free molecules and solids were relaxed in rev-vdW-DF2 too, in cells and meshes of their own, and each method has one cutoff for them and the slab. Atoms count as bonded within 1.22 times the sum of their covalent radii plus 0.1 Å, and hollows of different stacking aren't told apart. Wavenumbers are with the slab held still, so by the reduced mass the stretch of a bond to one of its atoms is too low, by up to about half where that atom is much the lighter.", "search": "The learned potential PET-MAD relaxed 112 starts, which were made by docking it at random sites. It then tried 96 changes to the lowest. Another learned potential relaxed 144 more starts. DFT relaxed 4 of the proposed structures.", "known_errors": ["Against 9 binding energies of H, O and small molecules on Ru, Rh and Ir, derived from measurements, the mean absolute error was 0.33 eV (29% of the mean size) in rev-vdW-DF2, 0.49 (43%) in r²SCAN+rVV10, 0.33 (29%) in optB88-vdW and 0.29 (25%) in RPBE. In rev-vdW-DF2, all of them were too strong. RPBE's error is mostly that of NH₃ and two alkanes, which it binds too weakly or not at all. In rev-vdW-DF2, 7 differences between them of over 0.2 eV (0.61 on average) were 25% off, and 100% had the right sign. So rev-vdW-DF2 missed our pass mark (0.2 eV and 25%, with differences under 50% off and 85% right in sign). Trends between faces are barely tested. No measured case had a halogen, a precursor or a large ligand, or was on Mo or a compound.", "In all 26 whole reactions that were checked against tabulated enthalpies (of metal halides, carbonyls and RuO₄), all four methods put the way from the gaseous precursor to the film too far uphill, by a mean 1.6 to 1.9 eV a molecule (47% to 57% of the mean size). Their spread doesn't show this error, and how it's shared among the steps is unknown.", "A random 75 early fragments were searched again, about three times as hard and from another seed. In rev-vdW-DF2 that found a state over 0.1 eV lower (3% of a mean formation energy) in 6 of them, by at most 0.8 eV. The larger ones among them had had about 50 to 65 starts on PET-MAD, where later ones have 112."], "first_starts_that_became_something_else_on_PET-MAD": {"TaNF3* + F*": 42, "TaNF2* + 2 F*": 12}, "formation_energy_eV": {"reaction": "Ta(solid) + 4 HF(g) + NH3(g) → TaNF4* + 3.5 H2(g)", "rev-vdW-DF2": -8.48, "r²SCAN+rVV10": -9.2, "optB88-vdW": -9.03, "RPBE": -7.06, "range": "2.14 eV, 25% of their mean size (0.72 eV without RPBE)", "signs": "agree"}, "in_rev-vdW-DF2": {"bonded": "Ta to 1 N and 2 Ta; F to 1 Ta (×2); N to 2 Ta", "bonds_to_the_slab_Å": {"Ta1–N(s)": [2.15], "Ta1–Ta(s)": [2.99, 3.1], "F2–Ta(s)": [2.06], "F3–Ta(s)": [2.06], "N6–Ta(s)": [2.01, 2.17]}, "own_bonds_Å": {"Ta1–F2": 2.28, "Ta1–F3": 2.15, "Ta1–F4": 1.89, "Ta1–F5": 1.89, "Ta1–N6": 1.89}, "bader_charge_e": -1.47, "bader_charges_e": {"Ta1": 2.72, "F2": -0.73, "F3": -0.71, "F4": -0.65, "F5": -0.64, "N6": -1.46}, "work_function_eV": {"clean": 4.28, "with_it": 5.28}, "d_band_centre_of_the_bonded_atoms_when_clean_eV": 0.9, "largest_move_of_a_slab_atom_Å": 0.15, "wavenumbers_cm-1": "59 82 117 130 131 162 198 226 243 276 309 397 407 443 458 607 638 855", "poses_and_their_eV_above_it_on_the_structures_mesh": [["Ta to 1 N and 2 Ta; F to 1 Ta (×2); N to 2 Ta", 0.0], ["Ta to 2 N and 4 Ta; F to 1 Ta; F to 2 Ta; N to 2 Ta", 0.23], ["Ta to 1 N and 2 Ta; F to 1 Ta; N to 2 Ta", 0.24], ["Ta to 2 N and 3 Ta; F to 1 Ta (×2); N to 2 Ta", 0.4]], "structure_Å": "Ta1 0.00 0.00 1.64; F2 -2.21 0.37 1.20; F3 -0.99 -1.90 1.51; F4 1.71 0.10 2.44; F5 -0.74 0.23 3.36; N6 0.06 1.56 0.57; Ta(s) 0.62 0.52 -1.24; Ta(s) -0.67 -2.13 -0.51; N(s) 1.04 -1.10 0.10; Ta(s) -2.85 0.46 -0.75; Ta(s) -0.63 3.14 -0.48"}, "run_times": ["a search for a fragment's poses with the learned potential PET-MAD (102 atoms): 849 s on 16 vCPUs (AMD EPYC).", "relaxations with a learned potential, and not DFT (102 atoms): 34 s on one shared H100.", "rev-vdW-DF2 relaxation of a slab, 5 runs (96 to 102 atoms): 72 to 645 s each on 16 vCPUs (AMD EPYC, Intel Xeon).", "rev-vdW-DF2 single point on a slab, with a search for lower electronic states, 3 runs (96 to 102 atoms): 51 to 1,028 s each on 16 vCPUs (AMD EPYC, Intel Xeon).", "r²SCAN+rVV10 single point on a slab, with a search for lower electronic states, 2 runs (96 to 102 atoms): 514 to 584 s each on 16 vCPUs (Intel Xeon).", "optB88-vdW single point on a slab, with a search for lower electronic states, 2 runs (96 to 102 atoms): 78 to 102 s each on 16 vCPUs (AMD EPYC).", "RPBE single point on a slab, with a search for lower electronic states, 2 runs (96 to 102 atoms): 87 to 153 s each on 16 vCPUs (AMD EPYC, Intel Xeon).", "rev-vdW-DF2 force constants of an adsorbate by finite differences in the DFT code (102 atoms): 901 s on 16 vCPUs (AMD EPYC)."]}